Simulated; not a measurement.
{"formula": "HfGa3", "space_group": "I4/mmm", "property": "Raman spectrum", "method": {"name": "harmonic modes at Γ, from force constants by perturbation theory in r²SCAN", "program": "The DFT code, with our own scripts for the modes and their symmetries", "known_error": "In our tests on 8 metals, half of 23 measured Raman lines were met within 2.1%, but three were 13 to 15% off."}, "notes": ["The lines' areas aren't calculated.", "The k-points can move a metal's low modes far: in our tests a denser mesh raised one by half in one metal, and made a large imaginary one real in another.", "The values leave out spin–orbit coupling."], "caution": "Some of these results are doubtful; see the notes after them.", "structure": {"cell": {"a": 3.858, "c": 9.023}, "sites": [["Hf", "2a", 0, 0, 0], ["Ga", "2b", 0, 0, 0.5], ["Ga", "4d", 0, 0.5, 0.25]], "relaxed_in": "r²SCAN", "starting_structure": "a measured one from the Crystallography Open Database"}, "values": {"lines_allowed_by_symmetry": 2, "strongest_line_cm-1": null, "strongest_line_percent_of_area": null, "strongest_line_efficiency_1e-9_per_cm_per_sr": null, "total_efficiency_1e-9_per_cm_per_sr": null, "lines": [{"frequency_cm-1": 142, "symmetry": "B1g", "kinetic_energy_and_motion": "Ga 100%"}, {"frequency_cm-1": 169, "symmetry": "Eg", "kinetic_energy_and_motion": "Ga 100%"}], "optical_modes_by_where_symmetry_allows_them": {"Raman": "B1g + Eg", "infrared": "2A2u + 2Eu"}}, "ground_state": {"method": "r²SCAN", "program": "dft", "energy_above_hull_meV_per_atom": 0, "magnetic_order": "none"}, "notes_on_the_results": {"notes": ["In r²SCAN the crystal has no gap, so any laser would be in resonance.", "A separate calculation of its harmonic spectrum, by frozen waves, found no imaginary mode at its own wavevectors."]}, "run_times": {"this_property": ["r²SCAN DFPT Γ-point phonons with their ground state (4 atoms, 3,200 k-points): 4.2 min on 16 vCPUs (AMD EPYC)."]}}